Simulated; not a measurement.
{"material": "amorphous Al₀.₉P₀.₁O₁.₆ on GaN", "family": "amorphous insulators on GaN and silicon carbide", "design": {"channel": "GaN", "host": "Al", "guest": "P", "share": 0.1, "nitrogen": 0}, "what": "one cell of amorphous Al₀.₉P₀.₁O₁.₆", "formula": "Al43O77P5", "method": "Quenched from the melt with the learned potential PET-MAD, which also gave the vibrations, and relaxed with its cell in r²SCAN (our DFT code). The gap with vibrations is from one snapshot, so its difference from the gap at rest is noisy. A gap is at Γ. It passes over one filled level for every 20 anions, and up to as many empty ones that are spread over fewer than ten atoms. Our DFT code is version 0.2.0, and VASP is version 6.6.1, in our patched build r10. PET-MAD gives forces in two ways, as the gradient of its energy and by a quicker direct prediction, which needn't agree with it. This cell was quenched with the gradient, and the glasses in the method's own check against measurements with the direct forces. The optical permittivity is from r²SCAN in VASP.", "check_against_measurements": {"summary": "Barriers for holes were compared with 18 photoemission values from three groups, mostly of simple oxides on GaN. A change of insulator within one group's values was 0.63 eV off, against 1.03 eV for predicting no change, but among the metal oxides alone it was hardly better than predicting no change. Barriers for electrons failed the same check (1.6 eV off, no better than no change), and oxynitrides, the interface's own dipole and the other properties are unchecked.", "properties": {"barrier for holes": {"bar": "missed, with an error in a change of 0.63 eV, where 0.5 was allowed and predicting no change gives 1.03", "least_change_taken_as_resolved": "0.65 eV"}}, "failed": {"barrier for electrons": "an error in a change of 1.63 eV, against a bar of 0.50 and 1.60 for predicting no change"}}, "known_limit": "Against 12 measured cases on GaN and SiC, ten of this method's conduction edges were within about 0.8 eV, as often high as low. MgO's was about 3 eV too low, and that of an oxide of Al and Ti 1.5 eV too high. So a change in the barrier for electrons between insulators was no better than predicting none.", "caveats": ["By our own rule, a cell is partly crystallised if its cations' strongest Bragg peak is over half a perfect crystal's. Glassy ones have 0.15 to 0.4 of it, and some lie between.", "The hybrid's gaps of these glasses can miss those of real films by about 2 eV either way. Silica's is 9.9 eV against a measured 8.9 (Afanas'ev and Stesmans, 2000), and MgO's barriers on GaN are 2.3 eV for holes and 0.1 for electrons, against a measured 1.2 and 2.8 (Supardan and colleagues, 2019)."], "quench_ps": 13.8, "partly_crystallised": false, "density_g_cm3": 2.647, "optical_permittivity_zz": 2.419, "gap_ev": {"r2scan": 4.597, "hse06": 5.685, "dielectric_dependent_pbe0": 8.098, "dielectric_dependent_pbe0_with_vibrations": 7.816}, "cations": {"Al": {"anions_around": 4.395, "median_bond_angstrom": 1.795}, "P": {"anions_around": 4.0, "median_bond_angstrom": 1.531}}, "largest_force_left_ev_angstrom": 0.05, "structure_from_learned_potential": {"lattice_angstrom": [[11.715, 0.0, 0.0], [0.0, 11.715, 0.0], [0.0, 0.0, 11.715]], "sites_fractional": [["Al", 0.8728, 0.0353, 0.047], ["O", 0.3986, 0.5359, 0.6555], ["O", 0.1193, 0.7362, 0.9822], ["O", 0.3561, 0.8929, 0.3864], ["Al", 0.8675, 0.5844, 0.7785], ["Al", 0.728, 0.9612, 0.8183], ["O", 0.7224, 0.6087, 0.7528], ["Al", 0.6617, 0.0781, 0.168], ["Al", 0.3801, 0.3552, 0.384], ["Al", 0.3493, 0.9064, 0.5375], ["Al", 0.0353, 0.2258, 0.0839], ["O", 0.9251, 0.5665, 0.6338], ["O", 0.8348, 0.3866, 0.5344], ["O", 0.3585, 0.2687, 0.5052], ["O", 0.89, 0.4614, 0.863], ["Al", 0.5136, 0.828, 0.092], ["Al", 0.0625, 0.7144, 0.8403], ["O", 0.8568, 0.1799, 0.5758], ["Al", 0.2728, 0.7179, 0.2264], ["Al", 0.2438, 0.0924, 0.7127], ["O", 0.7935, 0.1302, 0.1268], ["Al", 0.5633, 0.6156, 0.1499], ["O", 0.7214, 0.9861, 0.492], ["O", 0.3654, 0.0877, 0.0026], ["O", 0.9995, 0.7838, 0.3561], ["O", 0.124, 0.5974, 0.7624], ["O", 0.6115, 0.0812, 0.3157], ["P", 0.8911, 0.7098, 0.3454], ["O", 0.5792, 0.1638, 0.5465], ["O", 0.1809, 0.6129, 0.5547], ["O", 0.2318, 0.4195, 0.417], ["O", 0.3186, 0.6745, 0.3628], ["O", 0.188, 0.2425, 0.0787], ["Al", 0.6757, 0.9497, 0.3553], ["O", 0.0574, 0.1679, 0.217], ["O", 0.0669, 0.3462, 0.8474], ["O", 0.1224, 0.8044, 0.7315], ["O", 0.6995, 0.7789, 0.6233], ["O", 0.3061, 0.572, 0.9792], ["Al", 0.4519, 0.0073, 0.7377], ["Al", 0.3923, 0.6884, 0.9194], ["O", 0.3356, 0.6999, 0.7846], ["O", 0.1261, 0.991, 0.3646], ["Al", 0.8584, 0.0279, 0.5537], ["Al", 0.48, 0.3229, 0.1754], ["Al", 0.1667, 0.3183, 0.739], ["O", 0.1837, 0.208, 0.637], ["Al", 0.4356, 0.0816, 0.1356], ["Al", 0.2193, 0.2105, 0.2356], ["Al", 0.6347, 0.0261, 0.6118], ["O", 0.5872, 0.8336, 0.3854], ["O", 0.4019, 0.8339, 0.9814], ["O", 0.4228, 0.7648, 0.1989], ["O", 0.3105, 0.0761, 0.2248], ["O", 0.983, 0.9259, 0.5664], ["O", 0.5933, 0.0194, 0.7713], ["Al", 0.2797, 0.5565, 0.4503], ["O", 0.7423, 0.9353, 0.2219], ["O", 0.1662, 0.9605, 0.9842], ["Al", 0.4374, 0.6846, 0.6527], ["Al", 0.7914, 0.8197, 0.1426], ["O", 0.9111, 0.5908, 0.395], ["O", 0.4736, 0.4836, 0.8499], ["O", 0.5225, 0.4652, 0.1301], ["O", 0.3409, 0.3061, 0.2433], ["Al", 0.0914, 0.8576, 0.0746], ["Al", 0.4337, 0.4807, 0.9981], ["O", 0.3927, 0.1401, 0.7033], ["Al", 0.4563, 0.7569, 0.3563], ["Al", 0.0993, 0.93, 0.6587], ["O", 0.1884, 0.613, 0.1761], ["O", 0.5022, 0.6363, 0.0106], ["O", 0.8554, 0.7047, 0.2195], ["O", 0.4829, 0.9518, 0.5988], ["P", 0.8543, 0.2694, 0.4808], ["O", 0.9934, 0.1132, 0.9899], ["Al", 0.4577, 0.2322, 0.6077], ["O", 0.7091, 0.8117, 0.8318], ["Al", 0.6637, 0.7382, 0.4836], ["Al", 0.105, 0.0741, 0.9004], ["O", 0.9566, 0.3401, 0.0295], ["P", 0.4177, 0.4381, 0.7415], ["P", 0.9925, 0.4161, 0.9294], ["O", 0.3971, 0.3328, 0.0187], ["O", 0.5126, 0.6845, 0.5099], ["Al", 0.0078, 0.9201, 0.4157], ["O", 0.9222, 0.0423, 0.4031], ["Al", 0.6136, 0.2058, 0.3996], ["Al", 0.1696, 0.5972, 0.0342], ["O", 0.7803, 0.0064, 0.6859], ["Al", 0.1976, 0.2975, 0.5078], ["O", 0.327, 0.7691, 0.5919], ["Al", 0.2217, 0.6986, 0.6832], ["O", 0.7774, 0.9826, 0.9516], ["O", 0.2143, 0.1789, 0.8588], ["O", 0.7989, 0.7726, 0.415], ["O", 0.5299, 0.3162, 0.337], ["Al", 0.0364, 0.1409, 0.3622], ["O", 0.4246, 0.4892, 0.4388], ["O", 0.3246, 0.9677, 0.8019], ["Al", 0.8361, 0.5312, 0.5134], ["O", 0.1986, 0.8503, 0.1917], ["O", 0.5419, 0.7182, 0.7528], ["O", 0.5585, 0.6249, 0.3001], ["O", 0.9198, 0.7033, 0.8429], ["Al", 0.5546, 0.5542, 0.4316], ["O", 0.231, 0.9806, 0.5967], ["O", 0.1164, 0.3951, 0.6155], ["O", 0.3032, 0.3805, 0.7714], ["Al", 0.0762, 0.5351, 0.6324], ["O", 0.4996, 0.3532, 0.685], ["O", 0.7556, 0.2494, 0.3976], ["Al", 0.2994, 0.2274, 0.9779], ["O", 0.5409, 0.1883, 0.139], ["O", 0.0933, 0.0362, 0.76], ["O", 0.0608, 0.5142, 0.9805], ["O", 0.9678, 0.2683, 0.4173], ["Al", 0.2511, 0.9555, 0.2949], ["O", 0.6949, 0.5775, 0.4863], ["P", 0.6718, 0.7285, 0.7412], ["Al", 0.3149, 0.9539, 0.9478], ["O", 0.1751, 0.2062, 0.3861], ["O", 0.6493, 0.7524, 0.1145], ["O", 0.5384, 0.9729, 0.1224], ["O", 0.9395, 0.8937, 0.0937]]}, "structure_after_r2scan": {"lattice_angstrom": [[11.451, 0.091, 0.037], [0.091, 11.893, 0.091], [0.037, 0.091, 11.734]], "sites_fractional": [["Al", 0.8725, 0.0332, 0.0457], ["O", 0.4114, 0.5333, 0.6559], ["O", 0.1187, 0.7361, 0.9818], ["O", 0.3562, 0.8907, 0.3854], ["Al", 0.8632, 0.5857, 0.7828], ["Al", 0.727, 0.9646, 0.817], ["O", 0.7151, 0.6143, 0.7608], ["Al", 0.6624, 0.0759, 0.169], ["Al", 0.378, 0.357, 0.3811], ["Al", 0.3484, 0.9055, 0.5359], ["Al", 0.0316, 0.2231, 0.0841], ["O", 0.921, 0.564, 0.6386], ["O", 0.8362, 0.3856, 0.5339], ["O", 0.3572, 0.2757, 0.5066], ["O", 0.885, 0.4655, 0.87], ["Al", 0.5169, 0.8288, 0.0923], ["Al", 0.0586, 0.715, 0.8424], ["O", 0.8531, 0.1791, 0.5762], ["Al", 0.2708, 0.7197, 0.2266], ["Al", 0.2379, 0.094, 0.7076], ["O", 0.7965, 0.127, 0.1289], ["Al", 0.5644, 0.6123, 0.148], ["O", 0.7216, 0.9833, 0.4917], ["O", 0.3663, 0.087, 0.9965], ["O", 0.0086, 0.785, 0.3621], ["O", 0.1189, 0.5996, 0.7637], ["O", 0.6132, 0.0798, 0.3164], ["P", 0.9002, 0.7104, 0.3517], ["O", 0.5792, 0.1621, 0.5438], ["O", 0.182, 0.6122, 0.5572], ["O", 0.2261, 0.4224, 0.4137], ["O", 0.3164, 0.6756, 0.363], ["O", 0.1875, 0.2396, 0.0758], ["Al", 0.6758, 0.9476, 0.3565], ["O", 0.0561, 0.1711, 0.2191], ["O", 0.0683, 0.354, 0.8492], ["O", 0.1183, 0.8049, 0.7338], ["O", 0.6999, 0.7783, 0.6242], ["O", 0.3077, 0.5719, 0.9818], ["Al", 0.4482, 0.0065, 0.7332], ["Al", 0.3952, 0.6875, 0.9184], ["O", 0.332, 0.691, 0.785], ["O", 0.1277, 0.9933, 0.3628], ["Al", 0.8584, 0.0293, 0.5527], ["Al", 0.4799, 0.3205, 0.173], ["Al", 0.1666, 0.3175, 0.7392], ["O", 0.1756, 0.21, 0.6351], ["Al", 0.4354, 0.0818, 0.1297], ["Al", 0.2189, 0.2114, 0.2343], ["Al", 0.6338, 0.0255, 0.61], ["O", 0.589, 0.831, 0.3851], ["O", 0.4056, 0.8322, 0.979], ["O", 0.4228, 0.7654, 0.1978], ["O", 0.3107, 0.0762, 0.2213], ["O", 0.9828, 0.9256, 0.5663], ["O", 0.5903, 0.0213, 0.7688], ["Al", 0.2765, 0.556, 0.4468], ["O", 0.7437, 0.9314, 0.2234], ["O", 0.166, 0.9594, 0.9818], ["Al", 0.4362, 0.6822, 0.6538], ["Al", 0.7948, 0.8163, 0.1467], ["O", 0.9226, 0.5924, 0.4018], ["O", 0.4796, 0.4764, 0.8503], ["O", 0.522, 0.4631, 0.1309], ["O", 0.3372, 0.3087, 0.2412], ["Al", 0.0928, 0.8563, 0.0719], ["Al", 0.4363, 0.4781, 0.9973], ["O", 0.389, 0.1385, 0.698], ["Al", 0.457, 0.7557, 0.3549], ["Al", 0.0974, 0.9303, 0.6616], ["O", 0.1834, 0.6189, 0.1779], ["O", 0.5081, 0.6315, 0.0071], ["O", 0.8649, 0.7058, 0.226], ["O", 0.4825, 0.9521, 0.596], ["P", 0.8546, 0.2695, 0.4824], ["O", 0.993, 0.1132, 0.9908], ["Al", 0.4578, 0.2327, 0.6071], ["O", 0.707, 0.8175, 0.8316], ["Al", 0.6652, 0.7368, 0.4857], ["Al", 0.1049, 0.075, 0.899], ["O", 0.9541, 0.3397, 0.0309], ["P", 0.4244, 0.4344, 0.7415], ["P", 0.9915, 0.4186, 0.9335], ["O", 0.3978, 0.3313, 0.0168], ["O", 0.5112, 0.6837, 0.5091], ["Al", 0.0096, 0.9216, 0.4166], ["O", 0.9225, 0.0449, 0.4045], ["Al", 0.6139, 0.2036, 0.3971], ["Al", 0.1681, 0.5977, 0.037], ["O", 0.7819, 0.0061, 0.6846], ["Al", 0.1922, 0.3002, 0.5059], ["O", 0.3247, 0.7715, 0.5943], ["Al", 0.2179, 0.6988, 0.6834], ["O", 0.7763, 0.9887, 0.9483], ["O", 0.2115, 0.181, 0.8548], ["O", 0.8042, 0.7711, 0.4203], ["O", 0.5288, 0.3121, 0.333], ["Al", 0.0399, 0.1399, 0.3641], ["O", 0.4244, 0.4884, 0.4349], ["O", 0.3205, 0.9681, 0.8001], ["Al", 0.8395, 0.5289, 0.5149], ["O", 0.1989, 0.8528, 0.1896], ["O", 0.5356, 0.7292, 0.7544], ["O", 0.559, 0.6244, 0.2982], ["O", 0.9137, 0.7023, 0.8465], ["Al", 0.5546, 0.5561, 0.4312], ["O", 0.2286, 0.9819, 0.5955], ["O", 0.1168, 0.398, 0.6168], ["O", 0.3058, 0.3798, 0.769], ["Al", 0.0761, 0.5352, 0.6363], ["O", 0.5059, 0.3471, 0.6862], ["O", 0.7564, 0.2526, 0.3967], ["Al", 0.2998, 0.2281, 0.9732], ["O", 0.5412, 0.1858, 0.1367], ["O", 0.089, 0.0365, 0.76], ["O", 0.0592, 0.5133, 0.9871], ["O", 0.9731, 0.2666, 0.4225], ["Al", 0.2532, 0.9557, 0.2909], ["O", 0.6971, 0.578, 0.486], ["P", 0.669, 0.7346, 0.7442], ["Al", 0.3179, 0.9533, 0.9457], ["O", 0.1796, 0.2057, 0.3863], ["O", 0.6532, 0.7507, 0.1143], ["O", 0.539, 0.9718, 0.1219], ["O", 0.9384, 0.8913, 0.0913]]}, "run_times": ["r²SCAN and HSE06 on the channel's crystal in our DFT code (4 atoms): 11 s on 16 vCPUs (Intel Xeon).", "melt and quench of the insulator on the channel with PET-MAD, 10 runs (307 atoms): 667 to 1,964 s each on 16 vCPUs (AMD EPYC, Intel Xeon).", "r²SCAN relaxation of the stack in our DFT code, 10 runs (397 atoms): 313 to 901 s each on 16 vCPUs (AMD EPYC, Intel Xeon).", "melt, quench and vibrations of the glass with PET-MAD, on its energy's gradient, 6 runs (125 atoms): 3,792 to 4,442 s each on 4 vCPUs (AMD EPYC).", "r²SCAN relaxation of the glass in our DFT code, 6 runs (125 atoms): 90 to 235 s each on 16 vCPUs (AMD EPYC, Intel Xeon).", "levels of the glass in our DFT code, once with HSE06 and twice with dielectric-dependent PBE0, 6 runs (125 atoms): 140 to 369 s each on 16 vCPUs (AMD EPYC, Intel Xeon)."]}